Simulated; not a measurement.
{"formula": "CaMg5Au6", "space_group": "P2/m", "property": "electric field gradients and quadrupole couplings", "method": {"name": "r²SCAN", "program": "dft", "known_error": "These runs use's own PAW data, which differ from the ground state's."}, "notes": ["The gradients are for atoms at rest. Vzz is the tensor's principal value of largest size. A coupling is the size of eQVzz/h, for the isotope's tabulated quadrupole moment Q (Stone, IAEA, INDC(NDS)-0833, 2021). A site's number counts its element's sites in the structure's order.", "Spin–orbit coupling is left out, which can move the gradients at and beside Au. In our tests it moved some heavy elements' by next to nothing, and Bi's in Bi₂Se₃ by over half."], "caution": "Some of these results are doubtful; see the notes after them.", "structure": {"cell": {"a": 4.715, "b": 6.676, "c": 7.434, "beta": 107.91}, "sites": [["Ca", "1a", 0, 0, 0], ["Mg", "1b", 0, 0.5, 0], ["Mg", "2m", 0.3329, 0, 0.6625], ["Mg", "2n", 0.3394, 0.5, 0.6754], ["Au", "2j", 0.5, 0.2666, 0], ["Au", "4o", 0.1724, 0.2629, 0.3486]], "relaxed_in": "r²SCAN", "starting_structure": "a calculated one from the Alexandria database"}, "values": {"sites": {"Ca": {"Vzz_1e21_V_per_m2": 0.65, "asymmetry": 0.6, "isotope": "43Ca", "quadrupole_coupling_size_MHz": 0.643, "highest_NQR_line_MHz": 0.133}, "Mg1": {"Vzz_1e21_V_per_m2": -0.35, "asymmetry": 0.14, "isotope": "25Mg", "quadrupole_coupling_size_MHz": 1.7, "highest_NQR_line_MHz": 0.507}, "Mg2": {"Vzz_1e21_V_per_m2": 0.19, "asymmetry": 0.11, "isotope": "25Mg", "quadrupole_coupling_size_MHz": 0.922, "highest_NQR_line_MHz": 0.276}, "Mg3": {"Vzz_1e21_V_per_m2": -0.24, "asymmetry": 0.61, "isotope": "25Mg", "quadrupole_coupling_size_MHz": 1.15, "highest_NQR_line_MHz": 0.326}, "Au1": {"Vzz_1e21_V_per_m2": 7.63, "asymmetry": 0.28, "Vzz_axis": "along a", "isotope": "197Au", "quadrupole_coupling_size_MHz": 101, "highest_NQR_line_MHz": 51.1}, "Au2": {"Vzz_1e21_V_per_m2": 5.48, "asymmetry": 0.49, "Vzz_axis": "along its bonds to Ca and Mg", "isotope": "197Au", "quadrupole_coupling_size_MHz": 72.5, "highest_NQR_line_MHz": 37.7}}}, "ground_state": {"method": "r²SCAN", "program": "dft", "energy_above_hull_meV_per_atom": 29, "magnetic_order": "none"}, "notes_on_the_results": {"notes": ["At Au1, a coarser mesh of k-points changes the gradient by 12%.", "At Au2, a coarser mesh of k-points changes the gradient by 11%.", "By Löwdin's projections in the DFT code, Au1's d orbitals hold 9.79 electrons, and dxy + dx²−y² − (dxz + dyz)/2 − dz² is +0.01, with z along the axis of Vzz; Au2's d orbitals hold 9.81 electrons, and dxy + dx²−y² − (dxz + dyz)/2 − dz² is +0.01, with z along the axis of Vzz. These counts move charge from anions to cations, so they compare only between sites with like neighbours, and to about 0.03 electron. A positive imbalance makes Vzz more positive, but uneven p orbitals, which aren't counted, often outweigh it.", "The gradient at Au1 and Au2 is less sure than the known error says. Those of linear gold(I) were 11 to 38% too small, and those of square-planar gold(III) up to 1.9 mm/s off, most of all where the measured one is near zero.", "At Ca, Mg1, Mg2 and Mg3, a coarser mesh of k-points may change the gradient by up to a quarter, or by 0.04 × 10²¹ V/m² where it is small."]}, "run_times": {"this_property": ["r²SCAN single point with electric field gradients (12 atoms, 840 k-points): 48 s on 16 vCPUs (Intel Xeon).", "r²SCAN single point with electric field gradients on a coarser k-mesh as a check (12 atoms, 400 k-points): 66 s on 4 vCPUs (Intel Xeon).", "r²SCAN single point (12 atoms, 400 k-points): 22 s on 16 vCPUs (AMD EPYC).", "Together these used 23 vCPU-minutes."]}}